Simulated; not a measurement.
{"formula": "CoFeRh4S8", "space_group": "F-43m", "property": "refractive index and optical absorption", "method": {"name": "r²SCAN by independent particles, moved to HSE06's gap, without excitons, local fields, phonons or spin–orbit coupling", "program": "dft", "known_error": "We have no test on magnets, and in our tests on 54 other crystals with direct gaps over 1.2 eV, it missed the refractive index measured below the gap by 3% on average."}, "notes": ["HSE06 can open a false gap in a magnetic chalcogenide, pnictide or intermetallic compound of V, Cr, Fe, Co or Ni that is really a metal, or make a real gap far too wide: in one of our tests three times the measured one.", "The onsets share the error of HSE06's gap. In our tests on 44 magnetic insulators of 3d metals, HSE06 missed the measured gap, mostly an edge of absorption, by 0.7 eV on average, and was usually too wide.", "Coordinates of k are in the reciprocal axes of the conventional cell.", "The remaining notes are on the crystal's structure and ground state.", "r²SCAN's large moments can open a gap in a chalcogenide or pnictide of Fe, Co or Ni that is really a metal, as FeSe is, though a real gap may also be over twice as wide.", "r²SCAN can choose the wrong magnetic order, or give one to a crystal that really has none."], "caution": "Some of these results are doubtful; see the notes after them.", "structure": {"cell": {"a": 9.857}, "sites": [["Co", "4a", 0, 0, 0], ["Fe", "4c", 0.25, 0.25, 0.25], ["Rh", "16e", 0.625, 0.625, 0.625], ["S", "16e", 0.385, 0.385, 0.385], ["S", "16e", 0.8658, 0.8658, 0.8658]], "relaxed_in": "r²SCAN", "starting_structure": "a calculated one from the Alexandria database"}, "values": {"refractive_index_at_long_wavelengths": 3.8, "electronic_permittivity": 14.4, "refractive_index_at_589_nm": 4.72, "abbe_number": null, "onset_of_direct_absorption_at_1_per_μm_eV": 1.57, "onset_above_band_gap_eV": 0.14, "onset_of_direct_absorption_at_10_per_μm_eV": 1.67, "direct_absorption_at_589_nm_per_μm": 44, "efficiency_of_an_ideal_solar_cell_0.5_μm_thick_by_direct_absorption_percent": 27.5}, "ground_state": {"method": "r²SCAN", "program": "dft", "energy_above_hull_meV_per_atom": 0, "magnetic_order": "ferrimagnetic"}, "notes_on_the_results": {"notes": ["Every transition is moved up by 1.21 eV, which makes the least direct gap 1.57 eV, as in HSE06. The band gap in HSE06 is 1.42 eV, and without a phonon or the flip of a spin nothing is absorbed between the two.", "The transition across r²SCAN's least direct gap, at a point near k = (1, 0.08, 0), is weak: its Kane energy 2|p|²/m is 0.22 eV, as a mean over polarisations. The first transition at that point whose mean Kane energy is 1 eV or more lies 0.36 eV higher.", "The polarisations' onsets lie close together: their spread, from where one reaches 1 per μm to where all do, is 0.06 eV.", "Up to 9 eV, the mean ε₂, smoothed by 0.1 eV, has peaks of 22 at 2.2 eV and 12 at 4.1 eV.", "Light of 589 nm lies above the direct gap, so the index there is the real part of a complex one, which we haven't tested and which can change fast with the wavelength. The mean index doesn't rise from 656 nm to 486, where it is 5.67 and 3.39, so it has no Abbe number.", "Sunlight (AM1.5G) offers 31.9 mA/cm² above the band gap of 1.42 eV, of which a film 500 nm thick on a mirror, with no reflection at its front, absorbs 26.6 by direct transitions. With only the radiative loss of a perfect absorber with that gap, a film's efficiency would be 27.5%. That is as uncertain as the absorption near the edge.", "The shift exceeds the gap that it corrects, so the strength of the absorption near the edge is uncertain. Where that absorption is strong, the index is uncertain too, even at long wavelengths. In a magnet one shift for all transitions is crude, and those within an ion's own shell, which colour many such crystals, are missing. Its magnetic order, with its orbitals, has less symmetry than the given structure, and so adds to any difference between polarisations. Domains, or warmth, would average that part out.", "The order of its spins splits polarisations that the given structure makes alike, so the spread of the onsets is unsure, and the birefringence may owe something to that order.", "The remaining notes are on the crystal's structure and ground state.", "A distortion to a lower symmetry strains the crystal by up to 0.2% and shifts atoms by up to 0.01 Å, which is averaged out in the structure that is given."]}, "run_times": {"this_property": ["HSE06 single point with band energies (14 atoms, 3×3×3 k-mesh, bands at 7 k-points, spin-polarised): 49 s on 16 vCPUs (AMD EPYC).", "r²SCAN single point with independent-particle optics (14 atoms, 192 k-points, 48-point k-mesh for the optics, 154 bands, k·p interpolation between the k-points, spin-polarised): 2.7 min on 4 vCPUs (AMD EPYC).", "r²SCAN single point with independent-particle optics (14 atoms, 192 k-points, 1 k-point for the optics, 47 empty bands, spin-polarised): 2.5 min on 4 vCPUs (AMD EPYC).", "Together these used 34 vCPU-minutes."]}}